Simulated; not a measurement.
{"material": "amorphous Mg₀.₉Lu₀.₁O₁.₀₅ on GaN", "family": "amorphous insulators on GaN and silicon carbide", "design": {"channel": "GaN", "host": "Mg", "guest": "Lu", "share": 0.1, "nitrogen": 0}, "what": "one cell of amorphous Mg₀.₉Lu₀.₁O₁.₀₅", "formula": "Lu6Mg56O65", "method": "Quenched from the melt with the learned potential PET-MAD, which also gave the vibrations, and relaxed with its cell in r²SCAN (our DFT code). The gap with vibrations is from one snapshot, so its difference from the gap at rest is noisy. A gap is at Γ. It passes over one filled level for every 20 anions, and up to as many empty ones that are spread over fewer than ten atoms. The optical permittivity is from r²SCAN in VASP.", "check_against_measurements": {"summary": "Barriers for holes were compared with 18 photoemission values from three groups, mostly of simple oxides on GaN. A change of insulator within one group's values was 0.63 eV off, against 1.03 eV for predicting no change, but among the metal oxides alone it was hardly better than predicting no change. Barriers for electrons failed the same check (1.6 eV off, no better than no change), and oxynitrides, the interface's own dipole and the other properties are unchecked.", "properties": {"barrier for holes": {"bar": "missed, with an error in a change of 0.63 eV, where 0.5 was allowed and predicting no change gives 1.03", "least_change_taken_as_resolved": "0.65 eV"}}, "failed": {"barrier for electrons": "an error in a change of 1.63 eV, against a bar of 0.50 and 1.60 for predicting no change"}}, "known_limit": "Against 12 measured cases on GaN and SiC, ten of this method's conduction edges were within about 0.8 eV, as often high as low. MgO's was about 3 eV too low, and that of an oxide of Al and Ti 1.5 eV too high. So a change in the barrier for electrons between insulators was no better than predicting none.", "caveats": ["By our own rule, a cell is partly crystallised if its cations' strongest Bragg peak is over half a perfect crystal's. Glassy ones have 0.15 to 0.4 of it, and some lie between.", "The hybrid's gaps of these glasses can miss those of real films by about 2 eV either way. Silica's is 9.9 eV against a measured 8.9 (Afanas'ev and Stesmans, 2000), and MgO's barriers on GaN are 2.3 eV for holes and 0.1 for electrons, against a measured 1.2 and 2.8 (Supardan and colleagues, 2019)."], "quench_ps": 14.1, "partly_crystallised": false, "density_g_cm3": 3.747, "optical_permittivity_zz": 2.995, "gap_ev": {"r2scan": 3.203, "hse06": 4.171, "dielectric_dependent_pbe0": 5.689, "dielectric_dependent_pbe0_with_vibrations": 5.541}, "cations": {"Lu": {"anions_around": 6.167, "median_bond_angstrom": 2.219}, "Mg": {"anions_around": 4.482, "median_bond_angstrom": 2.02}}, "largest_force_left_ev_angstrom": 0.028, "structure_from_learned_potential": {"lattice_angstrom": [[11.524, 0.0, 0.0], [0.0, 11.524, 0.0], [0.0, 0.0, 11.524]], "sites_fractional": [["Mg", 0.6234, 0.7548, 0.386], ["O", 0.5964, 0.7097, 0.9265], ["O", 0.5568, 0.2183, 0.0824], ["Mg", 0.9976, 0.8113, 0.6099], ["O", 0.0595, 0.5773, 0.8584], ["O", 0.2472, 0.4481, 0.7027], ["O", 0.9831, 0.8258, 0.4417], ["Mg", 0.0391, 0.9908, 0.8299], ["O", 0.2746, 0.8365, 0.4426], ["Mg", 0.6127, 0.9937, 0.4183], ["O", 0.1332, 0.2408, 0.2472], ["O", 0.9252, 0.1226, 0.7902], ["O", 0.3607, 0.054, 0.5736], ["O", 0.8566, 0.9104, 0.6338], ["Mg", 0.8701, 0.7516, 0.3356], ["O", 0.1479, 0.8562, 0.9309], ["Mg", 0.6918, 0.8593, 0.6224], ["Mg", 0.772, 0.3811, 0.3615], ["Mg", 0.7316, 0.5874, 0.9096], ["Mg", 0.55, 0.6548, 0.6292], ["O", 0.9017, 0.8206, 0.1803], ["Mg", 0.9975, 0.5208, 0.465], ["Mg", 0.0365, 0.8959, 0.1009], ["Mg", 0.5223, 0.8327, 0.8276], ["Mg", 0.4035, 0.2043, 0.1699], ["Mg", 0.6545, 0.0888, 0.0303], ["Mg", 0.1594, 0.5387, 0.0065], ["Mg", 0.0014, 0.4327, 0.211], ["O", 0.1665, 0.4796, 0.1706], ["Mg", 0.3592, 0.7968, 0.2956], ["Mg", 0.8841, 0.1056, 0.9648], ["Mg", 0.3461, 0.7646, 0.578], ["Mg", 0.4694, 0.5716, 0.9185], ["O", 0.3904, 0.3583, 0.2456], ["Mg", 0.8777, 0.9775, 0.4736], ["Mg", 0.2279, 0.3741, 0.2891], ["Lu", 0.7611, 0.8487, 0.9416], ["O", 0.5023, 0.8182, 0.6548], ["O", 0.1635, 0.3752, 0.9436], ["O", 0.1115, 0.9275, 0.6861], ["Mg", 0.3106, 0.0889, 0.8673], ["O", 0.9463, 0.3649, 0.767], ["Lu", 0.0148, 0.2018, 0.4198], ["O", 0.8292, 0.4702, 0.4923], ["Mg", 0.4989, 0.3522, 0.394], ["O", 0.3795, 0.3493, 0.5219], ["Lu", 0.2656, 0.7787, 0.0563], ["O", 0.3889, 0.9463, 0.8219], ["O", 0.7475, 0.8882, 0.3923], ["O", 0.4957, 0.8787, 0.3674], ["Mg", 0.3766, 0.5521, 0.3971], ["Mg", 0.1842, 0.0435, 0.5845], ["O", 0.6753, 0.9035, 0.7913], ["Mg", 0.7853, 0.0333, 0.739], ["Lu", 0.147, 0.2089, 0.0277], ["O", 0.9177, 0.0593, 0.3216], ["O", 0.6912, 0.6976, 0.2399], ["O", 0.9103, 0.3098, 0.2847], ["Mg", 0.5737, 0.7365, 0.1021], ["Mg", 0.9981, 0.4045, 0.9287], ["O", 0.8706, 0.1683, 0.5325], ["Mg", 0.4966, 0.9638, 0.2048], ["Mg", 0.7994, 0.6046, 0.583], ["Mg", 0.9121, 0.6512, 0.1199], ["O", 0.633, 0.0366, 0.5825], ["O", 0.7131, 0.406, 0.929], ["O", 0.0313, 0.3624, 0.514], ["Mg", 0.0594, 0.2224, 0.7475], ["Mg", 0.6686, 0.2155, 0.2321], ["Lu", 0.1474, 0.6379, 0.2666], ["Mg", 0.3978, 0.4808, 0.6355], ["O", 0.1817, 0.8404, 0.2219], ["O", 0.9864, 0.6278, 0.6162], ["O", 0.7941, 0.1313, 0.1215], ["Mg", 0.3476, 0.2157, 0.6248], ["Mg", 0.4647, 0.2393, 0.9385], ["O", 0.8547, 0.6919, 0.9579], ["O", 0.0722, 0.0597, 0.1193], ["Mg", 0.8169, 0.3563, 0.0732], ["O", 0.4279, 0.8278, 0.1321], ["Mg", 0.6544, 0.4328, 0.7544], ["O", 0.3605, 0.0636, 0.2596], ["O", 0.698, 0.3895, 0.1932], ["Mg", 0.9494, 0.1688, 0.1889], ["Mg", 0.238, 0.8624, 0.7856], ["O", 0.9268, 0.4849, 0.0684], ["O", 0.7204, 0.3012, 0.6759], ["Mg", 0.1883, 0.0756, 0.2479], ["O", 0.1946, 0.5011, 0.4104], ["Mg", 0.8791, 0.3381, 0.5985], ["O", 0.3294, 0.1657, 0.0206], ["O", 0.653, 0.9194, 0.0747], ["Mg", 0.6266, 0.5417, 0.2377], ["O", 0.4112, 0.6179, 0.5423], ["O", 0.1532, 0.0481, 0.4154], ["Mg", 0.6986, 0.1941, 0.5464], ["Mg", 0.5842, 0.3957, 0.0539], ["O", 0.0878, 0.6853, 0.0819], ["O", 0.5421, 0.5132, 0.3741], ["O", 0.3152, 0.6121, 0.9935], ["O", 0.1723, 0.2099, 0.6173], ["O", 0.1464, 0.1221, 0.8635], ["O", 0.5165, 0.5298, 0.7475], ["O", 0.6208, 0.0588, 0.2657], ["O", 0.953, 0.2577, 0.0142], ["Mg", 0.3749, 0.5122, 0.1354], ["Mg", 0.8048, 0.263, 0.8189], ["O", 0.9245, 0.9356, 0.9503], ["Mg", 0.301, 0.3713, 0.8467], ["Mg", 0.1944, 0.3777, 0.553], ["O", 0.6824, 0.709, 0.5389], ["Lu", 0.7847, 0.9648, 0.2223], ["O", 0.3342, 0.6364, 0.2548], ["O", 0.3887, 0.2228, 0.7889], ["O", 0.6466, 0.2655, 0.4], ["Mg", 0.4833, 0.9894, 0.6674], ["Mg", 0.124, 0.8839, 0.381], ["O", 0.7679, 0.563, 0.7437], ["Mg", 0.1626, 0.5922, 0.7221], ["O", 0.4368, 0.4031, 0.9556], ["Mg", 0.9339, 0.5383, 0.753], ["Mg", 0.3489, 0.9936, 0.4177], ["O", 0.9651, 0.5929, 0.3008], ["O", 0.2567, 0.7219, 0.7105], ["Mg", 0.0225, 0.7295, 0.9265], ["O", 0.5386, 0.5586, 0.0941], ["O", 0.7248, 0.1256, 0.8856]]}, "structure_after_r2scan": {"lattice_angstrom": [[11.454, 0.233, 0.002], [0.233, 11.587, 0.015], [0.002, 0.015, 11.529]], "sites_fractional": [["Mg", 0.6318, 0.7567, 0.3829], ["O", 0.5918, 0.7079, 0.9279], ["O", 0.5574, 0.2208, 0.0841], ["Mg", 0.0331, 0.8114, 0.6148], ["O", 0.0524, 0.5829, 0.8565], ["O", 0.2461, 0.4542, 0.7031], ["O", 0.001, 0.8294, 0.4475], ["Mg", 0.0456, 0.9911, 0.8324], ["O", 0.2802, 0.8436, 0.4336], ["Mg", 0.6149, 0.9927, 0.4202], ["O", 0.1347, 0.2459, 0.2373], ["O", 0.9264, 0.1208, 0.7943], ["O", 0.3739, 0.056, 0.5676], ["O", 0.8726, 0.9044, 0.6429], ["Mg", 0.8895, 0.7575, 0.3473], ["O", 0.1485, 0.8534, 0.9173], ["Mg", 0.7132, 0.8569, 0.6184], ["Mg", 0.765, 0.3824, 0.3631], ["Mg", 0.7297, 0.5908, 0.9093], ["Mg", 0.5414, 0.656, 0.6252], ["O", 0.9025, 0.8199, 0.1891], ["Mg", 0.9985, 0.5144, 0.4641], ["Mg", 0.0341, 0.8941, 0.1077], ["Mg", 0.5175, 0.8262, 0.8269], ["Mg", 0.4066, 0.2027, 0.1732], ["Mg", 0.6564, 0.0915, 0.0328], ["Mg", 0.1527, 0.5446, 0.0027], ["Mg", 0.0059, 0.4327, 0.2128], ["O", 0.1719, 0.4852, 0.1684], ["Mg", 0.3629, 0.7966, 0.2898], ["Mg", 0.8881, 0.1007, 0.9688], ["Mg", 0.3289, 0.7607, 0.57], ["Mg", 0.4664, 0.5679, 0.9187], ["O", 0.3937, 0.356, 0.2494], ["Mg", 0.8898, 0.9781, 0.4827], ["Mg", 0.2299, 0.3741, 0.2877], ["Lu", 0.7531, 0.8537, 0.9408], ["O", 0.4726, 0.809, 0.6614], ["O", 0.1603, 0.3783, 0.9467], ["O", 0.1207, 0.9541, 0.6825], ["Mg", 0.3105, 0.089, 0.8704], ["O", 0.9464, 0.3626, 0.768], ["Lu", 0.0126, 0.2022, 0.4153], ["O", 0.8269, 0.4661, 0.4922], ["Mg", 0.5006, 0.3475, 0.3975], ["O", 0.3843, 0.3461, 0.5264], ["Lu", 0.2633, 0.7833, 0.0494], ["O", 0.3853, 0.9432, 0.8271], ["O", 0.757, 0.8844, 0.3993], ["O", 0.5029, 0.878, 0.3632], ["Mg", 0.3756, 0.5477, 0.3974], ["Mg", 0.1964, 0.0554, 0.5794], ["O", 0.6673, 0.898, 0.7828], ["Mg", 0.79, 0.0305, 0.7415], ["Lu", 0.1454, 0.2135, 0.0302], ["O", 0.9202, 0.0578, 0.3233], ["O", 0.6802, 0.6923, 0.2341], ["O", 0.9094, 0.3118, 0.2834], ["Mg", 0.5673, 0.7279, 0.1003], ["Mg", 0.994, 0.4054, 0.9296], ["O", 0.8763, 0.1639, 0.5355], ["Mg", 0.5043, 0.9598, 0.1993], ["Mg", 0.7985, 0.6016, 0.5821], ["Mg", 0.9058, 0.6546, 0.1237], ["O", 0.6416, 0.0307, 0.5834], ["O", 0.7122, 0.4097, 0.9315], ["O", 0.0333, 0.3554, 0.5131], ["Mg", 0.0609, 0.2157, 0.7481], ["Mg", 0.6695, 0.215, 0.2337], ["Lu", 0.1465, 0.6426, 0.2646], ["Mg", 0.3983, 0.4774, 0.6366], ["O", 0.1795, 0.8455, 0.2169], ["O", 0.9838, 0.615, 0.6116], ["O", 0.7955, 0.1268, 0.1235], ["Mg", 0.3582, 0.2136, 0.6283], ["Mg", 0.4613, 0.2398, 0.9422], ["O", 0.8461, 0.6955, 0.9634], ["O", 0.0688, 0.0598, 0.1161], ["Mg", 0.8167, 0.3652, 0.077], ["O", 0.4255, 0.8278, 0.1291], ["Mg", 0.6572, 0.434, 0.7565], ["O", 0.3641, 0.062, 0.2565], ["O", 0.6939, 0.3877, 0.1945], ["Mg", 0.9468, 0.169, 0.1874], ["Mg", 0.2401, 0.8638, 0.7734], ["O", 0.9279, 0.488, 0.0722], ["O", 0.722, 0.2984, 0.6795], ["Mg", 0.1925, 0.0778, 0.2412], ["O", 0.1925, 0.4967, 0.4091], ["Mg", 0.8798, 0.3356, 0.6003], ["O", 0.3299, 0.166, 0.0249], ["O", 0.6501, 0.9249, 0.0779], ["Mg", 0.6158, 0.5395, 0.2391], ["O", 0.4003, 0.6139, 0.5442], ["O", 0.1576, 0.0589, 0.4114], ["Mg", 0.7023, 0.191, 0.5501], ["Mg", 0.5813, 0.3941, 0.0544], ["O", 0.0837, 0.693, 0.0804], ["O", 0.5448, 0.5054, 0.3817], ["O", 0.3095, 0.6168, 0.9865], ["O", 0.1842, 0.2147, 0.6271], ["O", 0.1454, 0.1239, 0.871], ["O", 0.5145, 0.5306, 0.7478], ["O", 0.6209, 0.0601, 0.2692], ["O", 0.9458, 0.2594, 0.0123], ["Mg", 0.3656, 0.5109, 0.1315], ["Mg", 0.8079, 0.258, 0.8238], ["O", 0.924, 0.9269, 0.9507], ["Mg", 0.2955, 0.3722, 0.8456], ["Mg", 0.1966, 0.3748, 0.5559], ["O", 0.6778, 0.7111, 0.5416], ["Lu", 0.7877, 0.9661, 0.2278], ["O", 0.3342, 0.6359, 0.2564], ["O", 0.389, 0.2208, 0.7933], ["O", 0.651, 0.2607, 0.4026], ["Mg", 0.4893, 0.98, 0.6677], ["Mg", 0.1294, 0.896, 0.3764], ["O", 0.7656, 0.5633, 0.7441], ["Mg", 0.1477, 0.5926, 0.7113], ["O", 0.431, 0.4031, 0.9565], ["Mg", 0.9317, 0.5347, 0.7513], ["Mg", 0.3589, 0.9924, 0.4134], ["O", 0.9665, 0.5956, 0.3047], ["O", 0.1978, 0.7393, 0.6732], ["Mg", 0.0131, 0.7383, 0.9248], ["O", 0.5299, 0.5552, 0.0938], ["O", 0.7258, 0.1174, 0.8869]]}, "run_times": ["r²SCAN and HSE06 on the channel's crystal in our DFT code (4 atoms): 11 s on 16 vCPUs (Intel Xeon).", "melt, quench and vibrations of the glass with PET-MAD, 6 runs (127 atoms): 2,328 to 3,418 s each on 4 vCPUs (AMD EPYC).", "r²SCAN relaxation of the glass in our DFT code, 6 runs (127 atoms): 102 to 256 s each on 16 vCPUs (AMD EPYC, Intel Xeon).", "levels of the glass in our DFT code, once with HSE06 and twice with dielectric-dependent PBE0, 6 runs (127 atoms): 384 to 1,057 s each on 16 vCPUs (AMD EPYC, Intel Xeon).", "melt and quench of the insulator on the channel with PET-MAD, 10 runs (308 atoms): 1,172 to 2,961 s each on 16 vCPUs (AMD EPYC).", "r²SCAN relaxation of the stack in our DFT code, 10 runs (398 atoms): 332 to 624 s each on 16 vCPUs (AMD EPYC, Intel Xeon)."]}